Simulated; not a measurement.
{"material": "rutile TiO₂ with 2 Ga for Ti and 1 O vacancy in 8 formula units, in the lowest arrangement found, as a (101) film clamped to the lattice of MoO₂", "wanted": "its permittivity, soft modes and gap, as a capacitor's dielectric", "series": ["rutile TiO₂ with 2 M for Ti and 1 O vacancy in 8 formula units, in the lowest arrangement found, as a (101) film clamped to the lattice of MoO₂: M changes", "rutile TiO₂ with 2 Ga for Ti and 1 O vacancy in 8 formula units, in the lowest arrangement found, as a (hkl) film clamped to the lattice of MoO₂: the film's plane changes", "rutile TiO₂ with 2 Ga for Ti and 1 O vacancy in 8 formula units, in the lowest arrangement found, as a (101) film clamped to the lattice of an electrode: the electrode changes"], "method": "Plane-wave PAW DFT in VASP 6.6.1 (a patched build, r10), at 0 K and without spin, in a neutral periodic cell, Ti₆Ga₂O₁₅. It has a cutoff of 600 eV, mostly the GW potentials, a correction for Pulay stress, and 16 k-points, moved a quarter of a step off Γ. The learned potential PET-MAD relaxed all 16 distinct arrangements of the added and missing atoms, and the film keeps the stress-free cell's. It then searched for distortions from 33 shaken starts, and PBEsol relaxed its lowest 3 minima and went on from the lowest. The arrangements had two searches, of which the second and longer favoured symmetric ones, and replaced the first only if PBEsol put it 3 meV per formula unit lower. As the cell repeats, its added Ga atoms form endless rows of sites under 4.7 Å apart. Each functional relaxed the atoms and the lattice itself, and went on downhill wherever a vibration at Γ was unstable, alone or with a strain, whose stiffness was taken from the learned potential. So only distortions with this cell's period were tried. The film is a bulk cell with no surfaces, which can stretch and shear out of its plane. Its strain is counted from the stress-free cell's lattice in the same functional, with the shear that its dopants' order gives it, and is positive in tension. The electrode gives only its lattice, which is relaxed in that functional without spin, in a cell that lets its Mo atoms pair. The misfit is between the two crystals' lattices, each averaged to its ideal phase's symmetry. Force constants are by central differences: along all 66 directions in PBEsol, and along the soft and polar ones (12 in r²SCAN+rVV10 and 13 in the LDA) in the others, with PBEsol's between the rest. Optical permittivities and Born charges are by perturbation theory, which VASP doesn't have for meta-GGAs. So each permittivity that is labelled r²SCAN+rVV10 has that functional's structure and forces, but PBEsol's optical part and Born charges on that structure. For fields of 1 MV/cm, the atoms are relaxed at fixed strain under the field's forces on their zero-field Born charges, with the symmetry that the field leaves. Gaps are on a finer mesh through Γ. A hybrid's is for the r²SCAN+rVV10 structure, as PBEsol's gap there plus the hybrid's change from it on a coarse mesh. The dielectric-dependent hybrid is PBE0 with its share of exact exchange set to 1 over PBEsol's mean optical permittivity there. In r²SCAN+rVV10 the force on an atom of Ga has a numerical ripple as it crosses the real-space grid. That was measured by sliding the whole crystal rigidly, at one k-point, and taken off the force constants, though some of it remains in the structure and in the values in a field. ", "definitions": "Permittivities are relative and at fixed strain, for one domain with classical ions at 0 K, and have no part from moving walls, hopping defects or carriers. a, b and c are the conventional axes of the ideal rutile structure, as this cell deforms them. Where it shears them, values along a, b and c are along the three perpendicular directions that lie nearest to them. A mean is a third of the trace. A numerical range is for every force constant being 0.1 eV/Å² stiffer or softer, and a permittivity is given as over a value where a direction that carries a dipole is too flat to resolve. The permittivity between two fields is the change in electric displacement over the change in field, each applied to the relaxed cell. An axis's soft mode is the lowest transverse vibration that gives at least a tenth of the ions' permittivity along it, or else the one that gives most. Where several give about a tenth, a slight change in the forces can change which that is. Even with no strain, a film's plane can split equal vibrations, and so their share. A negative frequency is an imaginary one. A polar distortion is one that allows a polarisation which the ions on their ideal sites wouldn't, and may be only a dopant's off-centring. Shifts are from the nearest ideal sites, less the anions' mean shift. Their polarisation has no part from the electrons, and includes that of the atoms that move around a dopant or vacancy, which isn't ferroelectricity. Space groups hold within 0.012 Å, and coordinations are Hoppe's effective ones. A cell's framework is the bonds of the cations on Ti's sites, up to 1.3 times each one's mean length. The cell counts as its phase while it keeps most of the ideal framework's bonds, gains few others, and keeps roughly its shape, so it may be tilted, distorted, or rebuilt around a dopant.", "known_errors": ["Against measurements, where the first method is judged by marks that were set beforehand. In these checks alone, a cell with any polar distortion counts as having a 1/ε of 0, since none of the measured crystals is ferroelectric.", "1/ε of rutile, anatase, SnO₂ and GeO₂ at room temperature, in r²SCAN+rVV10, PBEsol and the LDA: 7 values are off by a mean 27%, 31% and 21%, or with signs −23%, −31% and −19% (mark 20%). That misses.", "1/ε of rutile, titanates and BaZrO₃ under 50 K, in r²SCAN+rVV10, PBEsol and the LDA: 6 values are off by a mean 32%, 49% and 31%, or with signs −27%, −49% and −2.7% (mark 20%). That misses.", "1/ε between undoped oxides or their axes, in r²SCAN+rVV10, PBEsol and the LDA: 20 changes are off by 23%, 24% and 26% of their mean size (mark 50%); the sign is right in 20, 20 and 20 of 20 (mark 80%). That passes. Scored again afterwards, with each polar cell's own permittivity: 20 changes are off by 24%, 26% and 26% of their mean size; the sign is right in 20, 19 and 20 of 20.", "1/ε with doping or alloying, in rutile, perovskites and MgO, where Al in rutile has only a sign, in r²SCAN+rVV10, PBEsol and the LDA: 7 changes are off by 132%, 122% and 136% of their mean size (mark 50%); the sign is right in 8, 5 and 7 of 10 (mark 80%). That misses. Scored again afterwards, with each polar cell's own permittivity: 7 changes are off by 62%, 72% and 63% of their mean size; the sign is right in 8, 6 and 7 of 10.", "Anatase's soft mode under strain, with no measurement on strained rutile, in r²SCAN+rVV10, PBEsol and the LDA: 3 changes are off by 113%, 121% and 62% of their mean size (mark 50%); the sign is right in 3, 3 and 3 of 3 (mark 100%). That misses.", "SrTiO₃'s permittivity between ±1 MV/cm at room temperature, from a fit that is probably extrapolated, and which of two directions in rutile a field lowers more, in r²SCAN+rVV10, PBEsol and the LDA: 1 value is off by 39%, 54% and 17%, or with signs 39%, 54% and 17% (mark 30%); the sign is right in 1, 1 and 1 of 1 (mark 100%). That misses.", "Undoped oxides' soft modes at room temperature, in r²SCAN+rVV10, PBEsol and the LDA: 11 values are off by a mean 17%, 27% and 15%, or with signs −14%, −27% and −9% (mark 15%). That misses.", "Lattice constants from rutile to RuO₂, IrO₂ and SnO₂, in r²SCAN+rVV10, PBEsol and the LDA: 6 changes are off by 10%, 17% and 16% of their mean size (mark 20%); the sign is right in 6, 6 and 6 of 6 (mark 100%). That passes.", "Undoped oxides' lattice constants at room temperature, in r²SCAN+rVV10, PBEsol and the LDA: 12 values are off by a mean 0.2%, 0.3% and 1.2%, or with signs −0.2%, −0.3% and −1.2% (mark 0.5%). That passes.", "Undoped oxides' optical permittivity, which for the first method is PBEsol's on its structure, in r²SCAN+rVV10, PBEsol and the LDA: 7 values are off by a mean 15%, 16% and 15%, or with signs 15%, 16% and 15% (mark 10%). That misses.", "Undoped oxides' gaps, mostly optical ones, in HSE06, the dielectric-dependent hybrid, r²SCAN+rVV10, PBEsol and the LDA: 18 values are off by a mean 8%, 6%, 29%, 42% and 40%, or with signs −2.6%, 3.0%, −29%, −42% and −40% (mark 10%); 11 changes are off by 38%, 20%, 38%, 48% and 43% of their mean size (mark 50%); the sign is right in 10, 11, 10, 9 and 10 of 11 (mark 80%). That passes.", "Undoped rutile TiO₂ is much too soft here. Its permittivity in r²SCAN+rVV10 is about 270 along a and 440 along c, against a measured 90 and 167 at room temperature, and 115 and 251 at 4 K (Samara and Peercy). So it probably turns polar too readily with strain or dopants. In PBEsol even the stress-free crystal distorts, by its vibration at (½, ½, ¼), which the real one doesn't.", "A ferroelectric cell's permittivity is that of one frozen domain. So a dopant or strain that makes it more polar can lower it here, and yet raise it at room temperature, by bringing the Curie point nearer. No such permittivity has a check against measurements.", "A finer k-mesh moved a soft mode's force constant by up to 0.1 eV/Å² in rutile, anatase and SrTiO₃, which is about 3% of a permittivity of 100, and 30% of one of 1,000. Equivalent axes can differ by as much. Four cases were repeated whole on finer meshes, which moved their gaps by under 1%.", "In the first 63 repeats in Quantum ESPRESSO, with other potentials, PBEsol's 1/ε differed by a median 3%. Soft crystals differed more: KTaO₃'s permittivity was about 330 here and 2,500 there, and BaO's 109 and 75.", "A doped cell is one arrangement, and not an average over them. So the arrangement, and the cell's shape, can decide the sign of a change, and of a trend with the share.", "The learned potential slightly favours polar forms. Of the first 135 cells that were searched again from another seed, two ended lower, by 1 and 4 meV per formula unit. "], "doubts": ["Some of these results are doubtful; see the notes after them."], "static_permittivity_normal_to_the_film": {"r²SCAN+rVV10": 48.5, "PBEsol": 49.4, "LDA": 51.6}, "static_permittivity_along_a_b_c": {"r²SCAN+rVV10": [60.1, 116, 53.3], "PBEsol": [51.5, 105, 54.7], "LDA": [69.8, 129, 56.0]}, "mean_static_permittivity": {"r²SCAN+rVV10": 76.5, "PBEsol": 70.4, "LDA": 85.1}, "principal_static_permittivities": {"r²SCAN+rVV10": [48.0, 63.8, 118], "PBEsol": [47.6, 56.6, 107], "LDA": [50.9, 73.9, 130]}, "optical_permittivity_along_a_b_c": {"PBEsol on the r²SCAN+rVV10 structure": [5.43, 5.89, 6.75], "PBEsol": [5.38, 5.84, 6.7], "LDA": [5.56, 5.97, 6.84]}, "normal to the film": {"static_permittivity's_numerical_range": {"r²SCAN+rVV10": [47.2, 49.9], "PBEsol": [48.2, 50.7], "LDA": [50.2, 53.3]}, "permittivity_between_fields_of_±1_MV_per_cm": {"r²SCAN+rVV10": 49.2, "PBEsol": 49.9, "LDA": 52.6}, "polarisation_gained_in_each_field_uC_per_cm2": {"r²SCAN+rVV10": [4.3, 4.25], "PBEsol": [4.18, 4.47], "LDA": [4.56, 4.58]}, "energy_stored_in_each_field_J_per_cm3": {"r²SCAN+rVV10": [2.18, 2.12], "PBEsol": [2.07, 2.27], "LDA": [2.3, 2.31]}}, "soft_mode_along_a_b_c_per_cm": {"r²SCAN+rVV10": [77, 75, 126], "PBEsol": [85, 71, 125], "LDA": [74, 70, 132]}, "its_share_of_the_ions'_permittivity": {"r²SCAN+rVV10": [0.32, 0.46, 0.38], "PBEsol": [0.14, 0.34, 0.33], "LDA": [0.3, 0.31, 0.34]}, "the_cell's_lowest_and_highest_optical_vibration_per_cm": {"PBEsol": [71, 834]}, "gap_eV": {"r²SCAN+rVV10": 2.6, "PBEsol": 2.22, "LDA": 2.16, "HSE06": 3.82, "dielectric-dependent hybrid": 3.76}, "dielectric-dependent_hybrid's_share_of_exact_exchange": 0.166, "space_group": {"r²SCAN+rVV10": "P1, whose arrangement is itself polar", "PBEsol": "P1, whose arrangement is itself polar", "LDA": "P1, whose arrangement is itself polar"}, "a_b_c_A": {"r²SCAN+rVV10": [4.61, 4.849, 2.941], "PBEsol": [4.624, 4.848, 2.935], "LDA": [4.575, 4.815, 2.911]}, "angles_deg": {"r²SCAN+rVV10": [89.2, 92.6, 87.7], "PBEsol": [89.1, 92.3, 87.6], "LDA": [89.2, 92.8, 87.7]}, "volume_per_formula_unit_A3": {"r²SCAN+rVV10": 32.81, "PBEsol": 32.83, "LDA": 32.0}, "mean_polar_shift_of_Ti_along_a_b_c_A": {"r²SCAN+rVV10": [0.085, 0.039, -0.082], "PBEsol": [0.083, 0.024, -0.087], "LDA": [0.077, 0.042, -0.086]}, "polarisation_of_the_ions'_shifts_by_formal_charges_uC_per_cm2": {"r²SCAN+rVV10": 13.7, "PBEsol": 14.0, "LDA": 13.8}, "as_a_film": {"normal_along_a_b_c": [0.55, -0.02, 0.84], "electrode's_a_c_A": {"r²SCAN+rVV10": [4.848, 2.781], "PBEsol": [4.846, 2.773], "LDA": [4.814, 2.758]}, "strain_of_a_c_that_sets_the_plane_percent": {"r²SCAN+rVV10": [5.84, -6.49], "PBEsol": [5.48, -6.56], "LDA": [5.82, -6.38]}, "mean_stress_in_the_plane_GPa": {"r²SCAN+rVV10": 10.0, "PBEsol": 8.5, "LDA": 10.4}, "energy_over_the_stress-free_cell_meV_per_formula_unit": {"r²SCAN+rVV10": 89.7, "PBEsol": 71.0, "LDA": 89.8}}, "what_explains_them_in_r²SCAN+rVV10": {"by_element": {"Ga": {"mean_bond_A": 1.94, "shortest_bond_A": 1.864, "coordination": 4.8, "largest_shift_A": 0.42, "mean_PBEsol_born_charge_along_a_b_c_e": [3.06, 3.3, 4.0]}, "Ti": {"mean_bond_A": 1.944, "shortest_bond_A": 1.731, "coordination": 5.2, "largest_shift_A": 0.33, "mean_PBEsol_born_charge_along_a_b_c_e": [4.96, 5.55, 6.41]}, "O": {"largest_shift_A": 0.24, "mean_PBEsol_born_charge_along_a_b_c_e": [-2.39, -2.66, -3.1]}}, "framework's_bonds": {"ideal": 45, "lost": 0, "new": 0}, "cations_on_the_sites_beside_each_anion_vacancy": ["Ga Ga Ti"], "valence_edge": {"over_the_mean_potential_at_the_oxygen_cores_eV": 122.56, "elements'_shares": {"O": 0.97}}, "conduction_edge": {"over_the_mean_potential_at_the_oxygen_cores_eV": 125.15}}, "changes": {"from": "rutile TiO₂ with 2 Ga for Ti and 1 O vacancy in 8 formula units, in the lowest arrangement found, stress-free", "1000 over the mean static permittivity": {"r²SCAN+rVV10": 7.4, "PBEsol": 3.6, "LDA": 2.0, "methods_agree_on_the_sign": "yes"}, "the gap, in eV": {"r²SCAN+rVV10": 0.15, "PBEsol": 0.15, "LDA": 0.13, "HSE06": 0.13, "dielectric-dependent hybrid": 0.22, "methods_agree_on_the_sign": "yes"}}, "r²SCAN+rVV10_structure": {"cell_A": [[4.683, 4.96, 0.168], [4.529, -4.737, 0.15], [-4.132, -0.192, -6.022]], "fractional_positions": {"Ga": "0.3885 0.8650 0.7223; 0.9351 0.9956 0.9972", "Ti": "0.1412 0.6440 0.2566; 0.8704 0.3898 0.7742; 0.2749 0.2646 0.4951; 0.6747 0.1394 0.2886; 0.7837 0.7584 0.5049; 0.4788 0.4836 0.9978", "O": "0.3650 0.1805 0.7573; 0.3812 0.5644 0.7425; 0.0620 0.7481 0.5061; 0.4396 0.7460 0.4744; 0.1254 0.3146 0.2453; 0.1193 0.9284 0.2394; 0.1902 0.5041 0.9951; 0.8769 0.0642 0.7499; 0.8609 0.6760 0.7505; 0.5600 0.2401 0.5003; 0.9520 0.2537 0.5023; 0.6197 0.4257 0.2514; 0.6576 0.0057 0.9983; 0.6297 0.8176 0.2470; 0.8080 0.4905 0.0036"}}, "notes_on_the_results": {"doubts": ["The dopants have one of several orientations to the film, the same at every strain. In the stress-free cell, PBEsol's permittivity is 77.1 normal to this plane, and 63.0 to 86.5 over the planes that are equivalent without dopants or distortions.", "Since the film keeps the shear of its dopants' order, lengths in its plane differ by up to 1.4% in r²SCAN+rVV10 from those of an unsheared film on that electrode, whose permittivity could differ by tens of percent."]}, "run_times": ["a search with the learned potential PET-MAD, 3 runs (12 to 23 atoms): 35 to 92 s each on 16 vCPUs (AMD EPYC, Intel Xeon).", "a search with the learned potential PET-MAD (23 atoms): 175 s on 32 vCPUs (AMD EPYC).", "PBEsol relaxation in VASP, 13 runs (12 to 23 atoms): 153 to 576 s each on 16 vCPUs (AMD EPYC, Intel Xeon).", "PBEsol forces on displaced atoms in VASP, 20 runs (23 atoms): 584 to 1,521 s each on 16 vCPUs (AMD EPYC, Intel Xeon).", "r²SCAN+rVV10 relaxation in VASP, 5 runs (12 to 23 atoms): 631 to 1,418 s each on 16 vCPUs (AMD EPYC).", "PBEsol permittivity and Born charges by perturbation theory in VASP, 4 runs (23 atoms): 831 to 1,262 s each on 16 vCPUs (AMD EPYC, Intel Xeon).", "r²SCAN+rVV10 forces on displaced atoms in VASP, 15 runs (23 atoms): 464 to 1,220 s each on 16 vCPUs (AMD EPYC, Intel Xeon).", "r²SCAN+rVV10 forces on a crystal that slides across the grid in VASP, 4 runs (23 atoms): 610 to 1,196 s each on 16 vCPUs (AMD EPYC).", "r²SCAN+rVV10 relaxation under constant forces in VASP, 7 runs (23 atoms): 820 to 1,946 s each on 16 vCPUs (AMD EPYC, Intel Xeon).", "PBEsol relaxation under constant forces in VASP, 4 runs (23 atoms): 215 to 706 s each on 16 vCPUs (AMD EPYC, Intel Xeon).", "LDA relaxation in VASP, 3 runs (12 to 23 atoms): 210 to 571 s each on 16 vCPUs (AMD EPYC, Intel Xeon).", "LDA forces on displaced atoms in VASP, 4 runs (23 atoms): 343 to 1,053 s each on 16 vCPUs (AMD EPYC, Intel Xeon).", "LDA permittivity and Born charges by perturbation theory in VASP, 2 runs (23 atoms): 637 to 772 s each on 16 vCPUs (AMD EPYC).", "LDA relaxation under constant forces in VASP, 4 runs (23 atoms): 279 to 467 s each on 16 vCPUs (AMD EPYC).", "r²SCAN+rVV10 levels on a fine mesh in VASP (23 atoms): 651 s on 16 vCPUs (AMD EPYC).", "PBEsol levels on a fine mesh in VASP, 3 runs (23 atoms): 160 to 289 s each on 16 vCPUs (AMD EPYC, Intel Xeon).", "LDA levels on a fine mesh in VASP (23 atoms): 251 s on 16 vCPUs (AMD EPYC).", "HSE06 single point in VASP, 2 runs (23 atoms): 617 to 728 s each on 32 vCPUs (AMD EPYC).", "dielectric-dependent hybrid single point in VASP (23 atoms): 501 s on 32 vCPUs (AMD EPYC)."]}